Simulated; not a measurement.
{"formula": "FeVSe2", "space_group": "P2_1/c", "property": "magnetic ordering temperature, exchange couplings and magnons", "method": {"name": "r²SCAN linear response, with a classical Monte Carlo", "program": "The DFT code and UppASD 6.0.2"}, "notes": ["These values belong to the calculated collinear order, which may well not be the real one, and another order would have others.", "The spins are turned slightly, with all the electrons free to relax, and the energy is mapped on E = −Σ J e·e over pairs of unit vectors, so a positive J favours parallel spins.", "The Curie–Weiss temperature is much rougher than an ordering temperature, and can have the wrong sign where couplings compete.", "A coupling's neighbours are the number of such pairs that an atom of its first site has, on average.", "An element's sites are numbered as they come in the structure.", "The remaining notes are on the crystal's structure and ground state.", "r²SCAN's large moments can open a gap in a chalcogenide or pnictide of Fe, Co or Ni that is really a metal, as FeSe is, though a real gap may also be over twice as wide.", "r²SCAN+rVV10 can choose the wrong magnetic order, or give one to a crystal that really has none.", "r²SCAN puts the magnetic metals Cr, Fe and Co too low in energy beside many of their compounds, so this crystal's energy above the hull may be too high."], "caution": "Some of these results are doubtful; see the notes after them.", "structure": {"cell": {"a": 7.512, "b": 6.078, "c": 7.897, "beta": 118.32}, "sites": [["Fe", "4e", 0.132, 0.1272, 0.0662], ["V", "4e", 0.026, 0.5421, 0.819], ["Se", "4e", 0.2106, 0.733, 0.1443], ["Se", "4e", 0.3051, 0.2457, 0.3954]], "relaxed_in": "r²SCAN+rVV10", "starting_structure": "a guess, made by putting other elements into a known structure and scaling its cell"}, "values": {"neel_temperature_K": 679, "mean_field_temperature_K": 2000, "curie_weiss_temperature_K": -647, "model_keeps_the_order": true, "magnon_bandwidth_meV": 575, "fastest_magnon_speed_km_per_s": 19, "slowest_magnon_speed_km_per_s": 3.5, "mean_spins_with_what_they_induce_μB": {"Fe": 3.15, "V": 2.16}, "chief_couplings": [{"pair": "Fe–Fe", "distance_Å": 2.33, "neighbours": 1, "spins": "parallel", "J_meV": 265.0}, {"pair": "Fe–V", "distance_Å": 2.68, "neighbours": 1, "spins": "opposed", "J_meV": -115.7}, {"pair": "Fe–V", "distance_Å": 2.7, "neighbours": 1, "spins": "opposed", "J_meV": -129.5}, {"pair": "Fe–V", "distance_Å": 2.74, "neighbours": 1, "spins": "opposed", "J_meV": -97.0}, {"pair": "Fe–V", "distance_Å": 3.05, "neighbours": 1, "spins": "opposed", "J_meV": -48.3}, {"pair": "V–V", "distance_Å": 3.11, "neighbours": 1, "spins": "parallel", "J_meV": 79.4}, {"pair": "V–V", "distance_Å": 4.89, "neighbours": 1, "spins": "parallel", "J_meV": -31.5}, {"pair": "V–V", "distance_Å": 7.9, "neighbours": 2, "spins": "parallel", "J_meV": 2.6}, {"pair": "V–V", "distance_Å": 7.9, "neighbours": 2, "spins": "opposed", "J_meV": -0.1}]}, "ground_state": {"method": "r²SCAN+rVV10", "program": "dft", "energy_above_hull_meV_per_atom": 81, "magnetic_order": "antiferromagnetic", "kind_of_order_is_decided_in_this_method": false}, "notes_on_the_results": {"notes": ["In this calculation it is an insulator, with a gap of 0.24 eV. That is judged on a k-mesh, between whose points so narrow a gap may close. The moment on Se2 (0.13 μB) counts as induced, and not as a spin. Induced moments are by Hirshfeld's partitioning.", "All of one atom's couplings add up to: Fe +618, V +378 meV. In such a sum each counts as positive where it favours this order. The model fades them out between 7 and 14 Å, and each sum is of the faded ones, though the chief couplings are given whole. In the model, parallel spins lie 366 meV per spin above this order, with the structure held.", "In the model this order is stable against every small turn, so no spiral, canting or other order lies lower.", "In one direction its order has next to no stiffness, since its layers or chains are hardly coupled or since couplings cancel, and a lone layer or chain of such spins never quite orders. So the Monte Carlo's figure is only an estimate: the temperature at which the order spreads across the finite sample that was simulated, or across one of its layers. Whether and where the real crystal orders would depend on its anisotropy and on quantum fluctuations, which are left out.", "The magnons are from linear spin-wave theory without anisotropy. The highest magnons lie above this calculation's gap of about 0.24 eV, though the theory assumes that they lie far below the electrons' own excitations. So their bandwidth may be far too high.", "The response is on a k-mesh of 48 points, with a smearing of 0.05 eV.", "With the same couplings, quantum spins that all had one S would have mean-field and Curie–Weiss temperatures (S + 1)/S times as large as these classical ones. But the model's moments differ in size, and if the real spins do too, no such factor holds.", "For Cr, Mn, Fe and Ni, r²SCAN's couplings are usually too strong (judging by Alaei et al., arXiv:2504.15764). Classical spins order too low, which partly hides that in the temperature.", "The remaining notes are on the crystal's structure and ground state.", "The magnetic order is undecided, since the lowest states are too close to rank with confidence."]}, "run_times": {"this_property": ["r²SCAN single point (32 atoms, 24 k-points, spin-polarised, light settings): 12 s on 16 vCPUs (AMD EPYC).", "r²SCAN single point with exchange couplings (32 atoms, 48 k-points, spin-polarised): 12 min on 16 vCPUs (Intel Xeon).", "UppASD, classical Heisenberg Monte Carlo temperature scan with the model's ground state and spin waves (16 spins and 2,224 couplings per cell, supercells of some thousands of spins): 8.8 min on 2 vCPUs (AMD EPYC).", "Together these used 3.5 vCPU-hours."]}}